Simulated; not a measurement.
{"formula": "Rb6CaBr8", "space_group": "R-3", "property": "electric field gradients and quadrupole couplings", "method": {"name": "r²SCAN+rVV10", "program": "dft", "known_error": "In our tests on 74 crystals, 83 quadrupole couplings of various elements lay typically 10% from the measured ones, and within 25% four times in five, though small ones can be far off."}, "notes": ["The gradients are for atoms at rest. Vzz is the tensor's principal value of largest size. A coupling is the size of eQVzz/h, for the isotope's tabulated quadrupole moment Q (Stone, IAEA, INDC(NDS)-0833, 2021). A site's number counts its element's sites in the structure's order.", "The remaining notes are on the crystal's structure and ground state.", "The gap of a halide in r²SCAN+rVV10 is typically 25 to 35% too narrow, by our tests."], "structure": {"cell": {"a": 9.901, "c": 19.779}, "sites": [["Rb", "18f", 0.0172, 0.4071, 0.9193], ["Ca", "3a", 0, 0, 0], ["Br", "6c", 0, 0, 0.3436], ["Br", "18f", 0.0084, 0.2458, 0.0832]], "relaxed_in": "r²SCAN+rVV10", "starting_structure": "a calculated one from the Alexandria database"}, "values": {"sites": {"Rb": {"Vzz_1e21_V_per_m2": 1.53, "asymmetry": 0.8, "isotope": "87Rb", "quadrupole_coupling_size_MHz": 4.95, "highest_NQR_line_MHz": 2.72}, "Ca": {"Vzz_1e21_V_per_m2": 0.09, "asymmetry": 0.0, "isotope": "43Ca", "quadrupole_coupling_size_MHz": 0.088, "highest_NQR_line_MHz": 0.019}, "Br1": {"Vzz_1e21_V_per_m2": 1.74, "asymmetry": 0.0, "Vzz_axis": "along c", "isotope": "79Br", "quadrupole_coupling_size_MHz": 13.0, "highest_NQR_line_MHz": 6.49}, "Br2": {"Vzz_1e21_V_per_m2": 6.16, "asymmetry": 0.38, "Vzz_axis": "towards a neighbouring Ca", "isotope": "79Br", "quadrupole_coupling_size_MHz": 46.0, "highest_NQR_line_MHz": 23.5}}}, "ground_state": {"method": "r²SCAN+rVV10", "program": "dft", "energy_above_hull_meV_per_atom": 26, "magnetic_order": "none"}, "notes_on_the_results": {"notes": ["By Löwdin's projections, Br1's p orbital along the axis of Vzz holds 1.93 electrons, and the two across it 1.93 each on average; Br2's p orbital along the axis of Vzz holds 1.86 electrons, and the two across it 1.92 each on average. These counts move charge from anions to cations, so they compare only between sites with like neighbours, and to about 0.03 electron. In our tests an imbalance of under 0.2 electron followed the gradient poorly."]}, "run_times": {"this_property": ["r²SCAN+rVV10 single point with electric field gradients (15 atoms, 80 k-points): 10 s on 16 vCPUs (AMD EPYC).", "r²SCAN+rVV10 single point (15 atoms, 80 k-points): 6 s on 16 vCPUs (AMD EPYC).", "Together these used 4.3 vCPU-minutes."]}}